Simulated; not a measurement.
{"formula": "Ge(SeO3)2", "space_group": "P2_1/c", "property": "vacancy", "of": {"defect": "Se vacancy", "charge": 0}, "method": {"name": "r²SCAN supercell, relaxed in a fixed cell", "program": "dft", "known_error": "In 25 pure metals the vacancy's energy was 0.3 eV from the measured one on average and up to 1.1 eV off, and five vacancies other than O's in compounds with a gap were 0.2 to 1.1 eV too low; no alloy or metallic compound was checked, and of magnetic compounds only two oxides, whose O vacancies were 0.3 and 0.9 eV too high."}, "notes": ["It is in a supercell of 72 atoms that repeats every 10.1 Å.", "In the compound the chemical potential of Se is at most its element's, and wherever it is lower, the vacancy costs less by as much.", "Only the neutral defect was calculated, though in a crystal with a gap a charged one may cost less.", "The remaining notes are on the crystal's structure and ground state.", "The gap in r²SCAN is typically 20 to 30% too narrow, by our tests."], "caution": "Some of these results are doubtful; see the notes after them.", "values": {"formation_energy_with_its_atom_put_in_its_element_eV": 5.24, "element_as": "trigonal Se (space group P3_121)", "change_of_net_moment_muB": 0.0}, "structure": {"cell": {"a": 5.067, "b": 6.879, "c": 8.83, "beta": 124.1}, "sites": [["Ge", "2a", 0, 0, 0], ["Se", "4e", 0.3106, 0.1727, 0.7964], ["O", "4e", 0.1951, 0.0891, 0.242], ["O", "4e", 0.2882, 0.7128, 0.5872], ["O", "4e", 0.2839, 0.1604, 0.9828]], "relaxed_in": "r²SCAN", "starting_structure": "a calculated one from the Materials Project"}, "ground_state": {"method": "r²SCAN", "program": "dft", "energy_above_hull_meV_per_atom": 0, "magnetic_order": "none"}, "notes_on_the_results": {"notes": ["With no atom moved, it would take 11.43 eV in a run without spin, and perhaps far less with spin.", "Relaxing moves the nearest atoms: 3 O by 0.05 to 1.29 Å inwards. That counts only the distance from the site, and the whole move is up to 2.01 Å. The distances that shorten by 0.4 Å or more, to under 3.6 Å, are 2 O–O from 2.58 to 1.44 Å, 1 Ge–O from 3.93 to 2.81 Å, 1 Ge–O from 4.34 to 2.83 Å, 1 O–O from 4.50 to 2.84 Å, 1 O–O from 4.51 to 2.94 Å, 1 O–O from 5.07 to 3.42 Å and 1 more, which may include new bonds.", "The crystal's gap in r²SCAN is 4.74 eV, and the vacancy leaves 2.0 electrons in it, about 2.0 eV above the valence band. Further filled levels lie up to about 0.1 eV above the valence band.", "A learned potential (PET-OMat) gave DFT its first guess. It also pushed the atoms around this vacancy to look for other minima, and the lowest that it reached in that way led DFT to the same energy as another starting structure. Six further starting structures for DFT had a new bond between two of the vacancy's anions, or one anion moved into the empty site. One of the first kind gave the lowest form. Also relaxed: the same site from a starting structure with bonded anions, 0.18 eV higher (its largest move is O's 1.91 Å, its shortest new contact is O–O at 1.39 Å and its highest filled level lies about 1.7 eV above the valence band); the same site from the undistorted crystal, 0.43 eV higher (its largest move is O's 1.77 Å, its shortest new contact is O–O at 1.40 Å and its highest filled level lies about 2.0 eV above the valence band); the same site from its first guess, 0.74 eV higher (its largest move is O's 1.83 Å, its shortest new contact is O–O at 1.43 Å and its highest filled level lies about 2.0 eV above the valence band)."]}, "run_times": {"this_property": ["The learned potential PET-OMat, relaxations of a supercell with a vacancy (71 atoms, 1 defect position): 3.1 min on 16 vCPUs (AMD EPYC).", "r²SCAN relaxation in a fixed cell, 10 runs (8 k-points): from 41 s (71 atoms, 9 steps) to 88 s (71 atoms, 17 steps) on 16 vCPUs (AMD EPYC), summing to 10 min.", "r²SCAN single point, 20 runs (71 atoms): from 31 s to 49 s (both of those: 8 k-points, spin-polarised) on 16 vCPUs (AMD EPYC), summing to 12 min.", "r²SCAN single point, 2 runs (18 atoms): 10 s (32 k-points) and 15 s (72 k-points) on 4 vCPUs (AMD EPYC).", "Together these used 6.9 vCPU-hours.", "Its runs, timed or not, include those on the perfect crystal, but not any shared ones behind its element's energy."]}}